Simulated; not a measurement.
{"defect": "a vacancy of O", "passivant": "2 F", "place": "0.7 Å into the amorphous Al₂O₃ from interface 1, orthorhombic Hf₀.₅Zr₀.₅O₂(100) under amorphous Al₂O₃", "stack": "orthorhombic Hf₀.₅Zr₀.₅O₂(100) on amorphous Al₂O₃", "series": ["the passivants of one O vacancy (at O253, a vacancy of O) in a stack of orthorhombic Hf₀.₅Zr₀.₅O₂(100) on amorphous Al₂O₃, by the passivant"], "model": "The clean cell has 285 atoms and is 11.3 × 11.3 Å in the plane. It repeats 13 Å of orthorhombic Hf₀.₅Zr₀.₅O₂ and 11 Å of amorphous Al₂O₃, with no vacuum. The periodic stack has 13 Å of orthorhombic Hf₀.₅Zr₀.₅O₂(100), at its own lattice, and 11 Å of amorphous Al₂O₃, with two abrupt interfaces and no hydrogen. The crystal's longest axis is normal to the interfaces, so it is polarised along them, and not across them. The glass was melted and quenched between the crystal's faces, with springs to keep the crystal whole, on the learned potential NEP89, and then annealed on the learned potential PET-MAD, while a restraint kept the layers from polarising along the normal. This one was chosen from 8 that r²SCAN relaxed, by their energies, gaps, built-in fields and odd coordinations. It was made with Hf, of which Zr then replaced half, in an ordered pattern. r²SCAN aged it by keeping whichever of 322 local disturbances lowered it, and relaxed its atoms and its period. The disorder of so small a cell leaves a built-in field of about 0.3 V/nm in the orthorhombic Hf₀.₅Zr₀.₅O₂, in r²SCAN. It is one model of many possible local structures.", "method": "Plane-wave PAW DFT in our DFT code, with waves that fade out about a cutoff of 510 eV and end at 561, the one k-point (¼, ¼, ¼) and 0.01 eV of Gaussian smearing. The meta-GGA r²SCAN and the screened hybrid HSE06 each relaxed all the atoms, at a fixed lattice. The learned potential PET-MAD, which knows no charge, relaxed 36 starts of the bare defect and 102 with the passivant, and proposed their forms. Rough neutral single points, and then the relaxed states' orbitals, suggested which charges could be stable with the Fermi level between about 0.0 and 5.8 eV on HSE06's scale below. No charge past ±4 was tried, nor past ±2 in a cell that differs from the clean one only by an O atom or an added H. r²SCAN relaxed the likeliest forms, and any that were built by rule, with the charge +2, +1 or 0 when bare and +4, +3, +2, +1 or 0 with the passivant. In each charge that the bare defect or the passivated one held, it also relaxed any new form among the lowest two that another learned potential found from those forms and 32 or more distortions. For the bare and the passivated defect that search had two rounds, whose starts and forms are counted together, repeats included. The second had more and other distortions, and handed up to twice as many forms to r²SCAN. HSE06 relaxed the lowest of them, and further starts. Each charge's lowest state was then solved again with a free spin and a search for lower electronic states. A charge counts only if it stays at the defect, and its periodic images are removed by this study's own solution of Komsa and Pasquarello's model for layered dielectrics. The single points are only of the charges that HSE06 holds. So small a cell can't show a shallow level. A layer's band edges are calculated apart, in the same functional on a k-mesh, and lined up by the potential at its inner atoms. They are the bulk material's, and lack a thin layer's confinement, though a monolayer's are those of the lone sheet. A crystal's have r²SCAN's shift from spin–orbit coupling, which nothing else has, and a glass's lie in the tails of its bands. No energy has vibrations or temperature.", "known_errors": "Against 10 measured activation energies of H₂'s reaction with dangling bonds and of the H's loss, with zero-point terms, HSE06 was 0.35 eV off on average (16% of their size). That missed our marks, but beat predicting no change between like cases. The others' mean misses were: HISS 0.36 eV (17%), r²SCAN 0.39 eV (18%). At the Si and Ge of a channel, its barriers counted from H₂ in the gas were on average 0.33 eV too low (21%), and its energies to free an H atom 0.48 eV too high (18%). Some of the measured barriers count from H₂ dissolved in the oxide, which could move that first error by 0.1 eV (6%) either way. Those are all in Si, SiGe, SiC or SiO₂, and no other material's, passivant's or step's energy was checked. r²SCAN's anharmonic X–H stretches were on average 2.6% from 12 measured ones, some of them on free surfaces. That failed our check, as it did no better between like cases than predicting no change. Against 10 measured levels of dangling bonds at Si and SiC under SiO₂, HSE06 was 0.58 eV off on average (28% of the gap). That failed our check, as it did no better between like cases than predicting no change. On Si its +1/0 levels were on average 0.31 eV too low (28%), and its 0/−1 levels 0.13 eV too high (12%). On SiC those of a C adatom over a second-layer C, which may not be the measured centre, were 2.01 eV too high (62%). Against 46 measured levels of main-group defects in bulk crystals, placed in the middle of such stacks' channels, HSE06 gave a value for 43, and was 0.13 eV off on average (7% of the gap). That missed our marks, but beat predicting no change between like cases. Against 24 measured levels of transition metals placed likewise, HSE06 was 0.18 eV off on average (13% of the gap). That passed our check. Against 9 measured levels in insulators, which are less surely assigned, HSE06 gave a value for 7, and was 0.54 eV off on average (8% of the insulator's calculated gap), mostly too low. That missed our marks, but beat predicting no change between like cases. Against 36 measured valence offsets at insulators, HSE06 was 0.73 eV off on average (36% of their size), mostly too low. That missed our marks, but beat predicting no change between like cases. HSE06's isotropic hyperfine couplings were a median of 22% from 9 measured ones. That missed our marks, but beat predicting no change between like cases. A 4×4 k-mesh moved r²SCAN's formation energies of seven defects by up to 0.03 eV (about 1%) in a stack on Si that is 12 Å wide, and a Si vacancy's by 0.18 eV (about 5%) in one of 11 Å. The search for forms had one round unless the method says two, and it can miss a lower one, above all in a glass. After one round, a harder search put some charge over 0.1 eV lower in r²SCAN in 18 of 70 random defects, by 0.55 eV on average (19% of those formation energies) and up to 1.3. After two, a third round did so in 8 of 50 others, by 0.47 eV on average (23% of those formation energies) and up to 1.0. A state with fewer than two unpaired electrons had our DFT code's light search for lower electronic states, and its standard one lowered none of 180 such states. In 139 defects, VASP's r²SCAN levels on the same structures differed by 0.02 eV on average (0.8% of the first layer's HSE06 gap). In 73 cases drawn at random, a wider search from another seed found a passivated form over 0.1 eV lower in r²SCAN for 21, by up to 3.44 eV (74% of its binding energy). In 69 cases, VASP's r²SCAN binding energy on the same structures differed by 0.03 eV on average (0.5%).", "notes": ["No binding energy is given at the valence edge in HSE06 and HISS. There the passivated cell alone has put two holes into a further bond between the stack's own O atoms, as the oxides of Hf and In can by themselves, so that gain would pass for the passivant's doing. The two cells' effects on the gap may differ for the same reason.", "The lone interstitial: In HSE06's charge −1 it brings the new bonds Al153–O255, Al177–O267, Al179–F286, Al184–F286, Al185–O230 and Al192–O231. Charge +1 is lower in part of the gap, with holes in a new bond between two of the stack's anions beside the F.", "In HSE06 the valence band of amorphous Al₂O₃ reaches into the gap of orthorhombic Hf₀.₅Zr₀.₅O₂, to 0.36 eV, so a level or a Fermi level under that lies in that band.", "Bare: No vacancy was annealed. An ionic glass can close up around an ionised one, so charge +2 may reach lower forms, which would raise its levels. In two bulk cells of amorphous IGZO, anneals gained 0.5 to 0.9 eV, though much of that may have been the glass's own ageing.", "Bare: A level within about 1 eV of an edge of amorphous Al₂O₃ may be that of a carrier which the glass traps by itself, beside the defect.", "With the passivant: In HSE06's charge +2 the stack's own anions have bonded to each other (O262–O277), which takes two holes. A level that makes such a bond may be the stack's own, and the search reaches it beside only some defects.", "With the passivant: A level within about 1 eV of an edge of amorphous Al₂O₃ may be that of a carrier which the glass traps by itself, beside the defect."], "conventions": "Edges, levels and orbitals count from each functional's own valence edge of orthorhombic Hf₀.₅Zr₀.₅O₂, where that layer comes nearest to the bare defect, though a lone interstitial inside that layer counts from the edge at its own place. A built-in field makes that edge vary with depth, which moves any energy that changes the charge. A binding energy is what it takes to remove the passivant, and a reaction energy is negative where passivation gives energy off. An energy at an edge or at mid-gap has the Fermi level there in orthorhombic Hf₀.₅Zr₀.₅O₂, and each defect in its lowest held charge. Atoms keep their numbers in the clean stack, added ones follow those, and z runs across the layers. Each near atom is at its periodic image nearest the defect, so a bond may cross the cell's edge. An IAO charge is an atom's charge in our DFT code's intrinsic atomic orbitals.", "band_edges_eV": {"HSE06": {"orthorhombic Hf₀.₅Zr₀.₅O₂": {"valence": 0.0, "conduction": 5.57}, "amorphous Al₂O₃": {"valence": 0.36}}, "HISS": {"orthorhombic Hf₀.₅Zr₀.₅O₂": {"valence": 0.0, "conduction": 6.44}, "amorphous Al₂O₃": {"valence": 0.36, "conduction": 6.86}}, "TASK": {"orthorhombic Hf₀.₅Zr₀.₅O₂": {"valence": 0.0, "conduction": 5.2}, "amorphous Al₂O₃": {"valence": 0.46, "conduction": 6.58}}, "r²SCAN": {"orthorhombic Hf₀.₅Zr₀.₅O₂": {"valence": 0.0, "conduction": 4.45}, "amorphous Al₂O₃": {"valence": 0.44, "conduction": 4.82}}, "G₀W₀ from HSE06, in the bulk crystal, on HSE06's scale, with no like correction to the defect's levels": {"known_error": "G₀W₀'s edges aren't shown to be better than the hybrids'. It has no vertex terms or vibrations, its gap of Si is 1.41 eV, or 26% over the 1.12 measured at room temperature, and a start from r²SCAN made seven crystals' gaps 6 to 15% narrower.", "orthorhombic Hf₀.₅Zr₀.₅O₂": {"valence": -0.77, "conduction": 5.62}}}, "binding_energy_eV": {"against 2 free F atoms": {"with both in charge +2": {"HSE06": 5.93, "HISS": 6.05}, "with both in charge +1": {"HSE06": 8.6, "HISS": 8.84, "r²SCAN": 9.39}, "with both in charge 0": {"HSE06": 12.17, "HISS": 12.68, "r²SCAN": 12.84}, "at mid-gap": {"HSE06": 8.56, "HISS": 8.5, "r²SCAN": 9.65}, "at the conduction edge": {"HSE06": 12.17, "HISS": 12.68, "r²SCAN": 12.84}}, "against 2 separate atoms of interstitial F, as found at one place 4.5 Å into the amorphous Al₂O₃": {"at mid-gap, with that as the fluoride ion": {"HSE06": 3.52, "r²SCAN": 3.59}, "at the conduction edge, with that as the fluoride ion": {"HSE06": 1.57, "r²SCAN": 2.32}}}, "reaction_energy_at_mid-gap_eV": {"exchanging atoms with F₂ molecules": {"HSE06": -7.01, "HISS": -7.2, "r²SCAN": -7.94}, "from 2 HF, giving off H₂": {"HSE06": -1.2, "HISS": -1.12, "r²SCAN": -2.3}}, "effect on the gap of orthorhombic Hf₀.₅Zr₀.₅O₂": {"bare, it has a deep level in the gap; with the passivant, it has a deep level in the gap": ["HSE06", "HISS", "TASK", "r²SCAN"]}, "lowest_held_charges_as_the_Fermi_level_rises_through_that_gap": {"bare": {"HSE06": ["+2", "+1", "0"], "HISS": ["+2", "+1", "0"], "TASK": ["+2", "+1", "0"], "r²SCAN": ["+2", "+1", "0"]}, "passivated": {"HSE06": ["+2", "0"], "HISS": ["+2", "0"], "TASK": ["+2", "0"]}}, "charge_transition_levels_eV": {"bare": {"+2/+1": {"HSE06": 4.42, "HISS": 5.1, "TASK": 3.94, "r²SCAN": 3.6}, "+1/0": {"HSE06": 4.76, "HISS": 5.52, "TASK": 4.41, "r²SCAN": 4.04}}, "passivated": {"+2/+1, which are never the lowest together in HSE06": {"HSE06": 1.74, "HISS": 2.32, "TASK": 0.83}, "+2/0": {"HSE06": 1.47, "HISS": 2.0, "TASK": 0.67}, "+1/0, which are never the lowest together in HSE06": {"HSE06": 1.19, "HISS": 1.68, "TASK": 0.52, "r²SCAN": 0.59}}}, "agreement_of_the_functionals": {"spread_of_the_binding_energy_at_mid-gap": "1.15 eV, or 13% of HSE06's binding energy", "all_give_the_reaction_with_the_elements_one_sign": true}, "bare_at_mid-gap_in_HSE06": [{"charge": "+2", "net_spin_moment_mu_B": 0, "atoms": [{"atom": "Al200", "bonds_angstrom": {"O227": 1.825, "O283": 1.835, "O254": 1.861, "O261": 1.875, "O217": 1.916}, "iao_charge": 1.26, "iao_charge_in_the_clean_stack": 1.26}, {"atom": "Al180", "bonds_angstrom": {"O211": 1.735, "O137": 1.756, "O265": 1.758, "O237": 1.928, "O149": 2.086}, "iao_charge": 1.22, "iao_charge_in_the_clean_stack": 1.2}, {"atom": "Hf47", "bonds_angstrom": {"O120": 1.989, "O137": 2.039, "O130": 2.04, "O274": 2.088, "O261": 2.167, "O110": 2.179}, "iao_charge": 1.58, "iao_charge_in_the_clean_stack": 1.58}], "distances_across_the_defect_angstrom": {"Al180–Hf47": 3.26, "Al200–Hf47": 3.61, "Al200–Al180": 4.44}, "new_bonds_angstrom": {"Al153–O255": 2.19, "Al200–O254": 1.86}, "largest_move_of_a_host_atom_angstrom": {"within 5 Å": 0.71, "beyond": 0.2}, "included_correction_for_periodic_images_eV": 0.19}], "passivated_in_HSE06": [{"charge": "+2", "net_spin_moment_mu_B": 0, "atoms": [{"atom": "F286", "bonds_angstrom": {"Al180": 1.813, "Hf47": 2.191}, "bond_angles_degrees": [100.1], "iao_charge": -0.49}, {"atom": "F287", "bonds_angstrom": {"Al158": 1.747, "Al167": 1.837}, "bond_angles_degrees": [149.8], "iao_charge": -0.5}, {"atom": "Al200", "bonds_angstrom": {"O227": 1.834, "O283": 1.834, "O254": 1.867, "O261": 1.905, "O217": 1.925}, "iao_charge": 1.26, "iao_charge_in_the_clean_stack": 1.26}, {"atom": "Al180", "bonds_angstrom": {"O211": 1.799, "F286": 1.813, "O265": 1.833, "O137": 1.833, "O237": 1.947, "O149": 2.09}, "iao_charge": 1.23, "iao_charge_in_the_clean_stack": 1.2}, {"atom": "Hf47", "bonds_angstrom": {"O120": 2.035, "O130": 2.049, "O137": 2.081, "O274": 2.116, "F286": 2.191, "O110": 2.222, "O261": 2.228}, "iao_charge": 1.62, "iao_charge_in_the_clean_stack": 1.58}, {"atom": "Hf50", "bonds_angstrom": {"O122": 1.961, "O143": 1.969, "O235": 2.003, "O119": 2.026, "O104": 2.37, "O100": 2.556}, "iao_charge": 1.57, "iao_charge_in_the_clean_stack": 1.59}, {"atom": "O140", "bonds_angstrom": {"Al154": 1.759, "Al196": 1.828, "Al167": 1.928}, "bond_angles_degrees": [94.5, 127.5, 130.8], "iao_charge": -0.9, "iao_charge_in_the_clean_stack": -0.88}, {"atom": "Al169", "bonds_angstrom": {"O229": 1.75, "O251": 1.759, "O284": 1.771, "O232": 1.788}, "bond_angles_degrees": [86.6, 97.7, 99.4, 107.9, 129.2, 140.3], "iao_charge": 1.36, "iao_charge_in_the_clean_stack": 1.32}], "distances_across_the_defect_angstrom": {"Al180–Hf47": 3.08, "Al200–Hf47": 3.49, "Al200–Al180": 4.33}, "new_bonds_angstrom": {"Hf47–F286": 2.19, "Al153–O255": 2.11, "Al158–F287": 1.75, "Al167–F287": 1.84, "Al180–F286": 1.81, "Al200–O254": 1.87, "O262–O277": 1.48}, "broken_bonds_angstrom": {"Hf50–O140": 3.12, "Al169–O277": 3.24}, "largest_move_of_a_host_atom_angstrom": {"within 5 Å": 1.24, "beyond": 0.33}, "included_correction_for_periodic_images_eV": 0.2}, {"charge": "+1", "net_spin_moment_mu_B": 1, "atoms": [{"atom": "F286", "bonds_angstrom": {"Al180": 1.815, "Hf47": 2.166}, "bond_angles_degrees": [100.5], "iao_charge": -0.48}, {"atom": "F287", "bonds_angstrom": {"Al167": 1.788, "Al158": 1.811}, "bond_angles_degrees": [150.1], "iao_charge": -0.5}, {"atom": "Al200", "bonds_angstrom": {"O227": 1.826, "O283": 1.855, "O254": 1.885, "O217": 1.913, "O261": 1.925}, "iao_charge": 1.26, "iao_charge_in_the_clean_stack": 1.26}, {"atom": "Al180", "bonds_angstrom": {"O211": 1.781, "F286": 1.815, "O137": 1.829, "O265": 1.839, "O237": 1.935, "O149": 2.104}, "iao_charge": 1.23, "iao_charge_in_the_clean_stack": 1.2}, {"atom": "Hf47", "bonds_angstrom": {"O120": 2.04, "O130": 2.052, "O137": 2.089, "O274": 2.103, "F286": 2.166, "O110": 2.21, "O261": 2.238}, "iao_charge": 1.61, "iao_charge_in_the_clean_stack": 1.58}, {"atom": "O262", "bonds_angstrom": {"Al154": 1.766, "Al158": 1.807}, "bond_angles_degrees": [142.0], "iao_charge": -0.53, "iao_charge_in_the_clean_stack": -0.95}, {"atom": "Hf50", "bonds_angstrom": {"O122": 1.963, "O143": 1.973, "O235": 2.005, "O119": 2.027, "O104": 2.43, "O100": 2.584}, "iao_charge": 1.58, "iao_charge_in_the_clean_stack": 1.59}, {"atom": "O140", "bonds_angstrom": {"Al154": 1.769, "Al196": 1.862, "Al167": 1.928}, "bond_angles_degrees": [94.8, 123.3, 127.8], "iao_charge": -0.86, "iao_charge_in_the_clean_stack": -0.88}], "distances_across_the_defect_angstrom": {"Al180–Hf47": 3.07, "Al200–Hf47": 3.5, "Al200–Al180": 4.29}, "new_bonds_angstrom": {"Hf47–F286": 2.17, "Al153–O255": 2.17, "Al158–F287": 1.81, "Al167–F287": 1.79, "Al180–F286": 1.81, "Al200–O254": 1.89}, "broken_bonds_angstrom": {"Hf50–O140": 2.86}, "largest_move_of_a_host_atom_angstrom": {"within 5 Å": 0.68, "beyond": 0.19}, "hirshfeld_spins": {"O262": 0.7, "O277": 0.12, "O140": 0.11}, "hyperfine_couplings_MHz": [{"atom": "O262", "isotope": "O-17", "isotropic": -53.8, "principal_values": [-291.9, 64.3, 66.0]}, {"atom": "O277", "isotope": "O-17", "isotropic": -23.2, "principal_values": [-66.1, -1.9, -1.6]}, {"atom": "O140", "isotope": "O-17", "isotropic": -15.2, "principal_values": [-58.3, 6.2, 6.4]}, {"atom": "F287", "isotope": "F-19", "isotropic": -0.7, "principal_values": [-29.2, -28.8, 55.9]}], "localised_orbitals": [{"eV": 2.08, "spin": "down", "filling": 0.0, "share_on_the_near_atoms": 0.81, "largest_shares": {"O262": 0.68, "O277": 0.11, "O140": 0.11}}], "included_correction_for_periodic_images_eV": 0.03}, {"charge": "0", "net_spin_moment_mu_B": 0, "atoms": [{"atom": "F286", "bonds_angstrom": {"Al180": 1.815, "Hf47": 2.165}, "bond_angles_degrees": [100.3], "iao_charge": -0.48}, {"atom": "F287", "bonds_angstrom": {"Al167": 1.762, "Al158": 1.897}, "bond_angles_degrees": [147.7], "iao_charge": -0.52}, {"atom": "Al200", "bonds_angstrom": {"O227": 1.827, "O283": 1.854, "O254": 1.876, "O217": 1.917, "O261": 1.925}, "iao_charge": 1.26, "iao_charge_in_the_clean_stack": 1.26}, {"atom": "Al180", "bonds_angstrom": {"O211": 1.772, "F286": 1.815, "O137": 1.823, "O265": 1.826, "O237": 1.929, "O149": 2.127}, "iao_charge": 1.23, "iao_charge_in_the_clean_stack": 1.2}, {"atom": "Hf47", "bonds_angstrom": {"O120": 2.041, "O130": 2.054, "O274": 2.086, "O137": 2.087, "F286": 2.165, "O110": 2.202, "O261": 2.252}, "iao_charge": 1.61, "iao_charge_in_the_clean_stack": 1.58}], "distances_across_the_defect_angstrom": {"Al180–Hf47": 3.06, "Al200–Hf47": 3.52, "Al200–Al180": 4.3}, "new_bonds_angstrom": {"Hf47–F286": 2.17, "Al158–F287": 1.9, "Al167–F287": 1.76, "Al180–F286": 1.82, "Al200–O254": 1.88}, "largest_move_of_a_host_atom_angstrom": {"within 5 Å": 0.71, "beyond": 0.11}, "included_correction_for_periodic_images_eV": -0.02, "near_atoms_angstrom": {"Al200": [0.54, 0.01, -0.33], "O283": [-0.73, 0.69, 0.84], "O227": [-0.26, 0.89, -1.71], "O217": [1.45, -0.83, 1.14], "O261": [0.86, -1.69, -1.17], "F286": [-1.44, -1.65, -0.5], "O254": [2.22, 0.5, -1.02], "Hf47": [-0.86, -2.44, -2.43], "O264": [0.67, 3.46, -0.54], "O149": [-3.51, -0.12, -1.18], "O211": [-3.41, -1.36, 1.11], "Al180": [-3.2, -2.1, -0.48], "O207": [3.51, 0.99, 1.41], "O130": [-1.9, -0.93, -3.35], "O274": [-0.43, -4.1, -1.24], "Al192": [-1.09, -4.14, 0.41], "O110": [0.58, -1.74, -3.94], "F287": [2.78, 3.25, 1.02], "O137": [-2.84, -2.97, -2.04], "O278": [2.98, 3.14, -1.53], "O237": [-2.83, -3.78, 0.4], "Al167": [2.28, 4.36, -0.25], "Al158": [4.2, 2.55, 2.08], "O265": [-4.96, -2.18, -0.95], "O120": [-0.65, -3.95, -3.79], "O251": [3.12, 2.93, 3.47], "O236": [1.99, 5.59, 1.23], "O262": [5.34, 3.57, 1.31]}}], "higher_forms_with_the_passivant": {"charge 0": {"r²SCAN": [{"eV_higher": 0.36, "net_spin_moment_mu_B": 0, "new_bonds_angstrom": {"Zr41–O264": 2.41, "Hf46–F287": 2.34, "Hf47–F286": 2.18, "Al180–F286": 1.8, "Al200–O254": 2.01, "Al200–F287": 1.79}}, {"eV_higher": 0.52, "net_spin_moment_mu_B": 0, "new_bonds_angstrom": {"Zr31–O130": 2.46, "Zr43–F287": 2.13, "Hf47–F286": 2.21, "Hf48–F287": 2.11, "Al180–F286": 1.82, "Al200–O254": 1.89}}, {"eV_higher": 1.09, "net_spin_moment_mu_B": 0, "new_bonds_angstrom": {"Zr42–F286": 2.33, "Hf47–F286": 2.17, "Hf47–F287": 2.73, "Al180–F287": 1.93, "Al192–F287": 1.8, "Al200–O254": 1.94, "Al200–F286": 2.04}, "broken_bonds_angstrom": {"O149–Al180": 2.71}}, {"eV_higher": 1.14, "net_spin_moment_mu_B": 0, "new_bonds_angstrom": {"Hf47–F286": 2.11, "Al155–F287": 1.92, "Al179–F287": 1.85, "Al180–F286": 1.84, "Al200–O254": 1.91}}]}}, "charges_tried_and_not_held_with_the_passivant": {"r²SCAN": {"+4": "a hole lay in the stack's own filled states, wholly or in part", "+3": "a hole lay in the stack's own filled states, wholly or in part"}}, "run_times": ["r²SCAN relaxation in our DFT code, 36 runs (284 to 286 atoms): 140 to 1,666 s each on 16 vCPUs (AMD EPYC, AMD EPYC 9755, Intel Xeon, Intel Xeon 6975P-C).", "search of the defect's forms with the learned potential PET-MAD, 6 runs (284 to 286 atoms): 206 to 682 s each on 16 vCPUs (AMD EPYC, Intel Xeon).", "r²SCAN single point with a search for lower states in our DFT code, 7 runs (284 to 286 atoms): 300 to 779 s each on 16 vCPUs (AMD EPYC, Intel Xeon, Intel Xeon 6975P-C).", "r²SCAN rough single points on the proposed forms in our DFT code, 17 runs (284 to 286 atoms): 133 to 801 s each on 16 vCPUs (AMD EPYC, AMD EPYC 9755, Intel Xeon, Intel Xeon 6975P-C, Intel Xeon Platinum 8259CL).", "relaxations with a learned potential, and not DFT, 16 runs (284 to 286 atoms): 7 to 26 s each on one shared H100.", "HSE06 relaxation in our DFT code, 7 runs (284 to 286 atoms): 685 to 1,268 s each on 16 vCPUs (AMD EPYC, AMD EPYC 9755, Intel Xeon 6975P-C).", "HSE06 single point with a search for lower states in our DFT code (285 atoms): 51 s on one H200.", "HSE06 relaxation in our DFT code, 2 runs (284 to 286 atoms): 856 to 1,491 s each on 32 vCPUs (AMD EPYC, Intel Xeon).", "HSE06 single point with a search for lower states in our DFT code, 6 runs (284 to 286 atoms): 51 to 72 s each on one H100.", "HISS single point with a search for lower states in our DFT code, 3 runs (284 atoms): 1,507 to 3,506 s each on 32 vCPUs (AMD EPYC, Intel Xeon).", "HISS single point with a search for lower states in our DFT code (285 atoms): 72 s on one H200.", "TASK single point with a search for lower states in our DFT code, 4 runs (284 to 285 atoms): 287 to 2,453 s each on 16 vCPUs (AMD EPYC, Intel Xeon).", "r²SCAN relaxation in our DFT code, 22 runs (285 to 286 atoms): 13 to 49 s each on one H100.", "r²SCAN single point with a search for lower states in our DFT code, 2 runs (286 atoms): 17 to 20 s each on one H100.", "HSE06 relaxation in our DFT code, 3 runs (286 atoms): 18 to 51 s each on one H100.", "HISS single point with a search for lower states in our DFT code, 3 runs (286 atoms): 72 to 81 s each on one H100.", "TASK single point with a search for lower states in our DFT code, 3 runs (286 atoms): 18 to 19 s each on one H100.", "HSE06 single point with a search for lower states in our DFT code, 3 runs (286 atoms): 1,222 to 2,223 s each on 32 vCPUs (AMD EPYC, AMD EPYC 9755, Intel Xeon)."]}